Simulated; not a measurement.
{"formula": "Co3Zn10", "space_group": "Fmm2", "property": "electric field gradients and quadrupole couplings", "method": {"name": "r²SCAN", "program": "dft", "known_error": "In our tests on 74 crystals, none a known magnet or with a U, 83 quadrupole couplings lay typically 10% from the measured ones, but small ones can be far off, and in four salts with nearly degenerate d orbitals Fe's Mössbauer splittings were mostly 1.6 to 3 times too large."}, "notes": ["The gradients are for atoms at rest. Vzz is the tensor's principal value of largest size. A coupling is the size of eQVzz/h, for the isotope's tabulated quadrupole moment Q (Stone, IAEA, INDC(NDS)-0833, 2021). A site's number counts its element's sites in the structure's order.", "The gradients are those of the magnetic state, whose order, uneven filling of the orbitals or slight distortion can give a site a gradient or an asymmetry that the structure's symmetry forbids. Where it makes a site's atoms differ, the largest is given. An NQR line leaves out the hyperfine field of that order, which would split it.", "The remaining notes are on the crystal's structure and ground state.", "r²SCAN puts the magnetic metals Cr, Fe and Co too low in energy beside many of their compounds, so one that has been made can seem unstable, most of all where that element is among its competing phases.", "r²SCAN can give a metal moments that are too large, or that the real one lacks, and can choose the wrong order."], "caution": "Some of these results are doubtful; see the notes after them.", "structure": {"cell": {"a": 12.513, "b": 12.413, "c": 8.811}, "sites": [["Co", "8c", 0, 0.1657, 0], ["Co", "8d", 0.0944, 0, 0.0721], ["Co", "8d", 0.1688, 0, 0.3331], ["Zn", "4a", 0, 0, 0.5302], ["Zn", "4a", 0, 0, 0.8165], ["Zn", "8c", 0, 0.1045, 0.2758], ["Zn", "8c", 0, 0.1934, 0.7151], ["Zn", "8d", 0.2029, 0, 0.6112], ["Zn", "16e", 0.1291, 0.1777, 0.4734], ["Zn", "16e", 0.1757, 0.1211, 0.8694], ["Zn", "16e", 0.1788, 0.1762, 0.1689]], "relaxed_in": "r²SCAN", "starting_structure": "a guess, made by putting other elements into another crystal's structure, and relaxing or resizing it with learned potentials"}, "values": {"sites": {"Co1": {"Vzz_1e21_V_per_m2": 2.09, "asymmetry": 0.22, "Vzz_axis": "towards a neighbouring Zn", "isotope": "59Co", "quadrupole_coupling_size_MHz": 21.2, "highest_NQR_line_MHz": 4.52}, "Co2": {"Vzz_1e21_V_per_m2": 3.33, "asymmetry": 0.28, "Vzz_axis": "along c", "isotope": "59Co", "quadrupole_coupling_size_MHz": 33.8, "highest_NQR_line_MHz": 7.18}, "Co3": {"Vzz_1e21_V_per_m2": -1.43, "asymmetry": 0.93, "Vzz_axis": "along a", "isotope": "59Co", "quadrupole_coupling_size_MHz": 14.5, "highest_NQR_line_MHz": 2.82}, "Zn1": {"Vzz_1e21_V_per_m2": 5.21, "asymmetry": 0.31, "isotope": "67Zn", "quadrupole_coupling_size_MHz": 15.4, "highest_NQR_line_MHz": 4.52}, "Zn2": {"Vzz_1e21_V_per_m2": 5.95, "asymmetry": 0.6, "isotope": "67Zn", "quadrupole_coupling_size_MHz": 17.6, "highest_NQR_line_MHz": 4.97}, "Zn3": {"Vzz_1e21_V_per_m2": 2.68, "asymmetry": 0.47, "isotope": "67Zn", "quadrupole_coupling_size_MHz": 7.91, "highest_NQR_line_MHz": 2.28}, "Zn4": {"Vzz_1e21_V_per_m2": -6.53, "asymmetry": 0.43, "isotope": "67Zn", "quadrupole_coupling_size_MHz": 19.3, "highest_NQR_line_MHz": 5.59}, "Zn5": {"Vzz_1e21_V_per_m2": -6.92, "asymmetry": 0.28, "isotope": "67Zn", "quadrupole_coupling_size_MHz": 20.4, "highest_NQR_line_MHz": 6.03}, "Zn6": {"Vzz_1e21_V_per_m2": -6.91, "asymmetry": 0.31, "isotope": "67Zn", "quadrupole_coupling_size_MHz": 20.4, "highest_NQR_line_MHz": 6.01}, "Zn7": {"Vzz_1e21_V_per_m2": -6.61, "asymmetry": 0.46, "isotope": "67Zn", "quadrupole_coupling_size_MHz": 19.5, "highest_NQR_line_MHz": 5.64}, "Zn8": {"Vzz_1e21_V_per_m2": 5.7, "asymmetry": 0.4, "isotope": "67Zn", "quadrupole_coupling_size_MHz": 16.8, "highest_NQR_line_MHz": 4.9}}}, "ground_state": {"method": "r²SCAN", "program": "dft", "energy_above_hull_meV_per_atom": 14, "magnetic_order": "ferromagnetic"}, "notes_on_the_results": {"notes": ["By Löwdin's projections, Co1's d orbitals hold 8.05 electrons, and dxy + dx²−y² − (dxz + dyz)/2 − dz² is +0.06, with z along the axis of Vzz; Co2's d orbitals hold 7.93 electrons, and dxy + dx²−y² − (dxz + dyz)/2 − dz² is +0.10, with z along the axis of Vzz; Co3's d orbitals hold 8.17 electrons, and dxy + dx²−y² − (dxz + dyz)/2 − dz² is −0.09, with z along the axis of Vzz. These counts move charge from anions to cations, so they compare only between sites with like neighbours, and to about 0.03 electron. A positive imbalance makes Vzz more positive, but uneven p orbitals, which aren't counted, often outweigh it.", "At Zn1, Zn2, Zn3, Zn4, Zn5, Zn6, Zn7 and Zn8, a coarser mesh of k-points may change the gradient by up to a quarter, or by 0.04 × 10²¹ V/m² where it is small.", "Where the asymmetry is near 1, Vzz's sign and axis say little."]}, "run_times": {"this_property": ["r²SCAN single point with electric field gradients, 2 runs (26 atoms, spin-polarised): 3.2 min (192 k-points) and 4.3 min (288 k-points) on 16 vCPUs (Intel Xeon).", "r²SCAN single point (26 atoms, 256 k-points, spin-polarised): 2.7 min on 16 vCPUs (AMD EPYC).", "Together these used 2.7 vCPU-hours."]}}